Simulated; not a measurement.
{"formula": "CsAgO", "space_group": "I4/mmm", "property": "point defect", "of": {"defect": "N on O's site"}, "method": {"name": "HSE06 supercell at one k-point, with the atoms held where r²SCAN+rVV10 left them after a search in PBEsol, and corrected for its size", "program": "VASP 6.6.1, with our DFT code for the band gap and the permittivities, and pydefect 0.10.1 for the correction"}, "notes": ["Charges from +1 to −1 were calculated, in a supercell of 48 atoms whose images lie 11.8 Å apart. There, at one mean-value k-point, away from Γ, VASP relaxed nine defect structures with PBEsol, and then, with r²SCAN+rVV10, the best at each charge that the defect held. A relaxation stops, often at its first step in the second functional, once it is predicted to gain under 4 meV more in the first or 8 meV in the second, and that gain is counted. One that runs out of steps may have up to 50 meV left. The size correction (after Kumagai and Oba) uses a static permittivity of 6.4 to 7.0 by axis.", "Only the nearest neighbours are listed, so longer bonds may be left out.", "The remaining notes are on the crystal's structure and ground state.", "A measured crystal that otherwise matches it is reported with a distortion to a lower symmetry, which the calculated one lacks.", "r²SCAN+rVV10 puts Cu's and Ag's filled d levels too high, so such a compound's gap is typically 0.8 to 1.5 eV too narrow, and can close."], "caution": "Some of these results are doubtful; see the notes after them.", "structure": {"cell": {"a": 10.131, "c": 6.129}, "sites": [["Cs", "8i", 0.3036, 0, 0], ["Ag", "8h", 0.3572, 0.3572, 0], ["O", "8j", 0.2144, 0.5, 0]], "relaxed_in": "r²SCAN+rVV10", "starting_structure": "a measured one from the Crystallography Open Database"}, "values": {"host_band_gap_eV": 2.75, "stable_charges": [0, -1], "transition_levels": [{"charges": "0/-1", "above_valence_band_eV": 2.39, "below_conduction_band_eV": 0.36}]}, "ground_state": {"method": "r²SCAN+rVV10", "program": "our DFT code", "energy_above_hull_meV_per_atom": 0, "magnetic_order": "none"}, "notes_on_the_results": {"notes": ["VASP then ran HSE06 on three of the defect's structures and on the perfect cell, with the atoms held. Those are the states that were stable in r²SCAN or might become so, and the hybrid hasn't tested any other charge. The valence-band top is the perfect cell's highest level, moved by r²SCAN's step from its k-point to the true top, and the gap of 2.7 eV is HSE06's by our DFT code.", "As the Fermi level rises through the gap, the defect's charge goes from 0 to −1. (0/−1) lies 2.39 eV above the valence-band top and 0.36 eV below the conduction-band bottom. No positive state was found to be stable in the gap.", "Counting from the valence-band top, the study from r²SCAN+rVV10's energies, in the same gap, has (0/−1) at 2.30 eV.", "At a charge of −1, it has 2 Ag at 2.02 Å and 2 Cs at 2.99 Å, where O had 2 Ag at 2.05 Å and 2 Cs at 2.95 Å. At a charge of 0, with one unpaired electron and 80% of the atoms' spin on one N, it has 2 Ag at 2.01 Å and 2 Cs at 3.10 Å, where O had 2 Ag at 2.05 Å and 2 Cs at 2.95 Å.", "HSE06 often makes so wide a gap too narrow, by a few tenths of an eV or, in the widest, by over 2 eV, so levels may lie further from one edge or both than is given, and one just inside the true gap may be missed.", "The remaining notes are on the crystal's structure and ground state.", "The crystal's relaxation began in space group I4/m with 12 atoms in the primitive cell, and ended within 0.03 Å of the higher symmetry of space group I4/mmm.", "Learned potentials relaxed some other structures of this formula and put them higher, and DFT didn't calculate them, so one may still be lower."], "on_the_method": {"known_error": "Only two deep acceptors' levels were checked, which were 0.06 and 0.13 eV deeper than measured."}}, "run_times": {"this_property": ["Our DFT code, r²SCAN single point, 2 runs (12 atoms): 8 s (32 k-points) and 17 s (160 k-points) on 4 vCPUs (AMD EPYC).", "Our DFT code, r²SCAN single point with band energies, 2 runs (12 atoms, 32 k-points): 7 s (bands at 3 k-points) and 16 s (bands at 34 k-points) on 4 vCPUs (AMD EPYC).", "Our DFT code, HSE06 single point (12 atoms, 45 k-points): 41 s on 16 vCPUs (AMD EPYC).", "Our DFT code, r²SCAN single point with band energies (12 atoms, 81 k-points, bands at 4 k-points): 13 s on 4 vCPUs (AMD EPYC).", "Our DFT code, r²SCAN DFPT Γ-point phonons, permittivity and Born charges with their ground state (12 atoms, 45 k-points, further k-points of its own for the field's response): 34 s on 16 vCPUs (AMD EPYC).", "pydefect, finite-size charge corrections, 11 runs: 2 to 3 s each on 4 vCPUs, summing to 24 s.", "Its runs, timed or not, include those on the perfect crystal, and the semilocal search for the defect's structures."]}}